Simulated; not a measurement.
{"film": "amorphous La₂Si₂O₇", "guest": "V", "charge": "+2", "method": "Plane-wave PAW DFT in our DFT code, at Γ, in fixed periodic cells with one added atom of the guest. Many starts were proposed by a learned potential, and r²SCAN found every structure here, with a cutoff of 330 eV, coarse grids and a held total spin. Energies are single points at those structures, with a free spin and the program's search for lower electronic states, in r²SCAN, r²SCAN+rVV10 and PBEsol at 570 eV, and in HSE06 and DD-PBE0 at 510 eV. (The cutoffs are smooth, and the program's warnings quote their upper ends, 10% higher.) Another method may prefer another site, spin or path than r²SCAN's. DD-PBE0 is PBE0 with 1/ε∞ of exact exchange, here 0.31. A full shell with a wide gap was tested for a magnetic state only in r²SCAN. There is no spin–orbit coupling, and no thermal or zero-point term. A cell's highest filled and lowest empty Kohn–Sham levels are given where they lie at the guest, shifted for its images, which can put them outside the gap.", "cells": "The film is modelled by 6 periodic cells, with no surface, which were chosen from 8 for a low energy, a wide gap and few dangling bonds. First the learned potential PET-MAD-S 1.6 quenched them from the melt at a median rate of about 70 K/ps, with springs to keep hot anions from pairing. r²SCAN, in an earlier build of our DFT code, then aged each by keeping whichever of over 100 local disturbances lowered it, and r²SCAN+rVV10 relaxed it to zero stress. This record uses 2 of them.", "check_against_measurements": "This film and charge haven't been checked. In the method's main check, which it missed, singly charged ions' barriers in SiO₂ and As₂Se₃ were about a quarter too low. Six looser comparisons were from 56% too low to 31% too high, and four disputed or doubtful measurements were missed by factors of 2 to 9.", "known_errors": "Cells' barriers scatter by a median 21% of their mean. A missed chain leaves a barrier too high, and a missed site too low. Searched twice as hard from another seed, 11 barriers under 2.8 eV moved by a mean of 7% (37% at worst). Higher ones are usually too high: 11 moved by a mean of 12% (39% at worst), mostly downwards. The RPA, at r²SCAN's structures, differed from 113 full shells' barriers by a mean of 4%, and VASP's r²SCAN from 14 barriers by 1%. In cells four times as large, 9 barriers at charge +1 moved by a mean of 1.4%, and 3 other saddles weren't found again. Real films have rarer and deeper traps, and other defects, than a few small cells do.", "film_alone": {"atoms_in_a_cell": {"La": 20, "O": 70, "Si": 20}, "density_g_per_cm3": 4.71, "r²SCAN_permittivity_at_Γ_as_a_median_of_three_cells": {"static": 13.55, "optical": 3.24}, "gap_at_Γ_eV": {"r²SCAN": 4.78, "r²SCAN+rVV10": 4.72, "PBEsol": 4.19, "HSE06": 6.01, "DD-PBE0": 7.32}}, "definitions": "A cell's barrier is the highest top on the lowest chain of hops found that takes the guest from its lowest site to a site at least 10 Å away, and counts from the lowest site. The search, in r²SCAN, pulled the guest from the low sites in many directions, ran elastic bands between some of them, converged the saddles that mattered, and relaxed to both sides of each. The other methods were run only at the first site and r²SCAN's one or two highest tops, so they can miss their own highest. It's that atom's own barrier, with no field and no other defect. The charge is the whole cell's, and the barrier has no correction for its images. The film's strain energy is that of its atoms as they stand, with the guest taken away, over the untouched film. Its lasting change compares the last site with the first, each emptied and relaxed. Two of the film's atoms count as bonded up to 0.33 Å over their covalent radii's sum, unless both are Si, Ge, B or P and they share two or more N, O or C neighbours. A bond is listed as broken or made only if their distance also changes by over 0.5 Å, and a metal's contacts with metals, Si or Ge aren't listed.", "this_charge's_mean_energy_over_the_stablest_at_mid-gap_eV": {"HSE06": 0.31}, "mean_barrier_eV": {"r²SCAN": 3.25, "r²SCAN+rVV10": 3.25, "PBEsol": 2.99, "HSE06": 3.3, "DD-PBE0": 3.37}, "methods_spread_percent_of_r²SCAN's": 12, "methods_agree_on_the_cells'_order": true, "rates": {"about": "log₁₀ of the rate a second of such a move, from each method's mean barrier, with an assumed prefactor of 10¹³ a second, no field, and the film and the charge unchanged. An error of 0.2 eV is 1.5 powers of ten at 400 °C.", "100 °C": {"r²SCAN": -30.9, "r²SCAN+rVV10": -30.9, "PBEsol": -27.4, "HSE06": -31.6, "DD-PBE0": -32.5, "r²SCAN's_slowest_and_fastest_cells": [-38.0, -23.8]}, "400 °C": {"r²SCAN": -11.3, "r²SCAN+rVV10": -11.3, "PBEsol": -9.4, "HSE06": -11.7, "DD-PBE0": -12.2, "r²SCAN's_slowest_and_fastest_cells": [-15.3, -7.4]}}, "by_cell": {"cell 1": {"search": "16 paths that a learned potential proposed, 608 pulls (4 of them drawing together atoms of the film that had lost a bond) and 14 bands met 327 sites and 73 converged saddles, in 26,520 force calls, of which the last 7,423 gained little or nothing. It had gone on from a lower site that was found after it first ended.", "barrier_eV": {"r²SCAN": 3.78, "r²SCAN+rVV10": 3.8, "PBEsol": 3.57, "HSE06": 3.77, "DD-PBE0": 3.85}, "r²SCAN": {"lowest_site": {"film's_bonds_changed": {"broken": {"La–O": 25}, "made": {"La–O": 25}}, "neighbours_Å": "O 2.12, O 2.14, O 2.16, O 2.17, O 2.17, O 2.19", "guest's_Bader_charge_e": 1.55, "cell's_moment_μB": 3.0, "guest's_Hirshfeld_moment_μB": 2.55, "highest_filled_level": {"over_the_film's_valence_edge_eV": 2.72, "share_on_the_guest": 0.81}, "film's_strain_energy_eV": 2.54, "atoms_within_3.6_Å_of_the_guest_xyz": "O 0.51 -0.20 -2.05; O 1.78 0.21 1.17; O -1.34 1.52 -0.76; O -1.19 0.05 1.81; O 0.44 -2.10 0.32; O -1.69 -1.16 -0.75; Si -1.13 -2.53 -0.12; La 1.47 2.50 1.55; O 2.45 2.06 -0.91; La -3.27 0.12 0.70; La -1.64 0.25 -2.98; Si -1.89 2.86 -0.07; Si -0.73 0.06 3.37; Si 1.85 -2.91 -0.04; Si 1.80 -0.14 -3.00"}, "highest_top": {"distance_from_the_lowest_site_Å": 10.3, "film's_bonds_changed_since_then": {"broken": {"La–O": 33, "Si–O": 1}, "made": {"La–O": 33, "Si–O": 1}}, "neighbours_Å": "O 1.97, O 2.04, O 2.08, O 2.11", "guest's_Bader_charge_e": 1.5, "cell's_moment_μB": 3.0, "guest's_Hirshfeld_moment_μB": 2.57, "highest_filled_level": {"over_the_film's_valence_edge_eV": 2.09, "share_on_the_guest": 0.81}, "lowest_empty_level": {"over_the_film's_valence_edge_eV": 3.84, "share_on_the_guest": 0.67}, "film's_strain_energy_eV": 4.47, "atoms_within_3.6_Å_of_the_guest_xyz": "O 1.22 -0.23 -1.53; O -1.57 1.30 0.09; O -1.26 -0.75 1.48; O 1.53 0.12 1.45; Si -2.09 0.67 1.50; O 0.91 2.73 -0.68; O -1.24 -1.21 -2.56; Si 2.82 -0.38 -1.60; La 0.43 -1.99 2.60; La -1.09 1.04 -2.94; Si 2.97 -0.69 1.33; O -1.57 1.35 2.87"}, "hops": [{"top_eV": 2.54, "neighbours_at_the_top_Å": "O 2.04, O 2.12, O 2.14, O 2.21, O 2.22, O 2.75", "next_site_eV": 1.27, "neighbours_there_Å": "O 2.08, O 2.10, O 2.15, O 2.19, O 2.26, O 2.33", "guest_moves_Å": 0.2, "film's_largest_move_Å": 2.7, "lesser_sites_passed": 8}, {"top_eV": 2.52, "neighbours_at_the_top_Å": "O 2.07, O 2.08, O 2.09, O 2.24, O 2.43", "next_site_eV": 1.99, "neighbours_there_Å": "O 1.94, O 2.07, O 2.12, O 2.14, O 2.26", "guest_moves_Å": 3.0, "film's_largest_move_Å": 1.0, "lesser_sites_passed": 3}, {"top_eV": 3.02, "neighbours_at_the_top_Å": "O 1.92, O 1.97, O 2.06, O 2.56, O 2.69", "next_site_eV": 2.32, "neighbours_there_Å": "O 2.01, O 2.04, O 2.09, O 2.17, O 2.20", "guest_moves_Å": 3.4, "film's_largest_move_Å": 1.2, "lesser_sites_passed": 1}, {"top_eV": 3.74, "neighbours_at_the_top_Å": "O 2.08, O 2.10, O 2.12, O 2.15, O 2.24", "next_site_eV": 2.43, "neighbours_there_Å": "O 1.95, O 2.07, O 2.10, O 2.13", "guest_moves_Å": 3.1, "film's_largest_move_Å": 3.2, "lesser_sites_passed": 3}, {"top_eV": 3.63, "top_is": "the highest point of a pull or a band, as no saddle converged", "neighbours_at_the_top_Å": "O 2.04, O 2.06, O 2.10, O 2.23, O 2.52", "next_site_eV": 3.13, "neighbours_there_Å": "O 2.03, O 2.03, O 2.08, O 2.19, O 2.37", "guest_moves_Å": 1.9, "film's_largest_move_Å": 1.2}, {"top_eV": 3.78, "neighbours_at_the_top_Å": "O 1.97, O 2.04, O 2.08, O 2.11", "next_site_eV": 3.24, "neighbours_there_Å": "O 1.99, O 2.06, O 2.12, O 2.12, O 2.16", "guest_moves_Å": 2.2, "film's_largest_move_Å": 1.0, "lesser_sites_passed": 1}], "film's_bonds_changed_at_the_end": {"broken": {"La–O": 33, "Si–O": 1}, "made": {"La–O": 32, "Si–O": 1}}, "lasting_change_in_the_film_eV": 1.45}}, "cell 2": {"search": "4 paths that a learned potential proposed, 821 pulls (16 of them drawing together atoms of the film that had lost a bond) and 15 bands met 427 sites and 63 converged saddles, in 33,767 force calls, of which the last 3,980 gained little or nothing. It had gone on from a lower site that was found after it first ended.", "barrier_eV": {"r²SCAN": 2.73, "r²SCAN+rVV10": 2.7, "PBEsol": 2.41, "HSE06": 2.82, "DD-PBE0": 2.89}, "r²SCAN": {"lowest_site": {"film's_bonds_changed": {"broken": {"La–O": 23, "Si–O": 2}, "made": {"La–O": 21, "Si–O": 2}}, "neighbours_Å": "O 2.00, O 2.11, O 2.13, O 2.15, O 2.23, O 2.36", "guest's_Bader_charge_e": 1.55, "cell's_moment_μB": 3.0, "guest's_Hirshfeld_moment_μB": 2.48, "highest_filled_level": {"over_the_film's_valence_edge_eV": 2.7, "share_on_the_guest": 0.81}, "film's_strain_energy_eV": 3.46, "atoms_within_3.6_Å_of_the_guest_xyz": "O -1.26 1.53 0.26; O 1.59 1.34 -0.29; O 0.14 -0.07 2.13; O 1.08 -1.81 0.40; O -0.45 0.01 -2.19; O -1.45 -1.72 -0.74; Si 0.47 -1.67 1.94; Si -1.88 -0.74 -1.93; Si 2.75 0.66 -1.20; Si -2.37 1.79 -0.88; La 1.26 -2.09 -2.10; O -2.97 0.40 -1.52; O -0.93 -2.44 2.15; O 2.16 0.25 -2.64; O 3.48 -0.63 -0.56"}, "highest_top": {"distance_from_the_lowest_site_Å": 5.3, "film's_bonds_changed_since_then": {"broken": {"La–O": 10, "Si–O": 1}, "made": {"La–O": 16, "Si–O": 1}}, "neighbours_Å": "O 1.86, O 1.91, O 2.02, O 2.61", "guest's_Bader_charge_e": 1.47, "cell's_moment_μB": 3.0, "guest's_Hirshfeld_moment_μB": 2.48, "highest_filled_level": {"over_the_film's_valence_edge_eV": 2.37, "share_on_the_guest": 0.77}, "lowest_empty_level": {"over_the_film's_valence_edge_eV": 3.75, "share_on_the_guest": 0.56}, "film's_strain_energy_eV": 4.79, "atoms_within_3.6_Å_of_the_guest_xyz": "O -0.71 -1.49 -0.86; O -1.15 0.99 1.16; O 1.36 -0.54 1.39; O -1.70 1.14 -1.61; La -2.85 -0.60 -0.20; La 2.88 0.61 -0.09; O 1.93 2.43 1.32; Si -1.78 2.43 1.60; Si 1.96 -0.06 2.84; O 2.13 1.76 -2.12"}, "hops": [{"top_eV": 2.31, "top_is": "the highest point of a pull or a band, as no saddle converged", "neighbours_at_the_top_Å": "O 1.95, O 2.12, O 2.15, O 2.61, O 2.78", "next_site_eV": 0.99, "neighbours_there_Å": "O 1.96, O 2.03, O 2.10, O 2.13, O 2.17", "guest_moves_Å": 2.3, "film's_largest_move_Å": 2.5, "lesser_sites_passed": 1}, {"top_eV": 1.83, "neighbours_at_the_top_Å": "O 2.02, O 2.02, O 2.06, O 2.12", "next_site_eV": 0.79, "neighbours_there_Å": "O 2.06, O 2.10, O 2.12, O 2.14, O 2.15, O 2.59, La 3.05", "guest_moves_Å": 2.0, "film's_largest_move_Å": 1.8, "lesser_sites_passed": 2}, {"top_eV": 2.29, "neighbours_at_the_top_Å": "O 2.00, O 2.10, O 2.13, O 2.17, O 2.24, O 2.31", "next_site_eV": 1.28, "neighbours_there_Å": "O 2.06, O 2.08, O 2.16, O 2.27, O 2.30, O 2.52", "guest_moves_Å": 1.1, "film's_largest_move_Å": 2.6, "lesser_sites_passed": 3}, {"top_eV": 2.73, "neighbours_at_the_top_Å": "O 1.86, O 1.91, O 2.02, O 2.61", "next_site_eV": 0.98, "neighbours_there_Å": "O 1.99, O 2.01, O 2.08, O 2.09, O 2.20", "guest_moves_Å": 3.6, "film's_largest_move_Å": 2.1, "lesser_sites_passed": 5}, {"top_eV": 1.88, "top_is": "the highest point of a pull or a band, as no saddle converged", "neighbours_at_the_top_Å": "O 1.79, O 1.97, O 1.99, La 3.46", "next_site_eV": 0.49, "neighbours_there_Å": "O 1.95, O 2.02, O 2.03, O 2.09, O 2.65", "guest_moves_Å": 1.6, "film's_largest_move_Å": 1.7, "lesser_sites_passed": 1}, {"top_eV": 2.38, "top_is": "the highest point of a pull or a band, as no saddle converged", "neighbours_at_the_top_Å": "O 1.93, O 2.05, O 2.18, O 2.19, O 2.54", "next_site_eV": 1.46, "neighbours_there_Å": "O 2.08, O 2.13, O 2.16, O 2.19, O 2.20, O 2.31", "guest_moves_Å": 5.1, "film's_largest_move_Å": 2.1, "lesser_sites_passed": 4}], "film's_bonds_changed_at_the_end": {"broken": {"La–O": 17, "Si–O": 2}, "made": {"La–O": 22, "Si–O": 2}}, "lasting_change_in_the_film_eV": -1.09}}}, "doubts": ["Some of these results are doubtful; see the notes after them."], "notes_on_the_results": {"doubts": ["In cell 1 the guest leaves the film damaged, so a lower way probably exists, which may be a collective one."]}, "run_times": ["further relaxations at one charge, in r²SCAN at the searches' cutoff, in our DFT code, 2 runs (111 atoms): 143 to 171 s each on one H100.", "a stretch of the search for hops, in r²SCAN at the searches' cutoff, in our DFT code, 8 runs (111 atoms): 1,102 to 4,248 s each on one H100.", "searches for saddles and their ends with a learned potential, and not DFT, 6 runs (111 atoms): 298 to 866 s each on one shared H100.", "saddles from proposed paths, in r²SCAN at the searches' cutoff, in our DFT code, 3 runs (111 atoms): 312 to 424 s each on one H100.", "relaxations of the film with the guest taken out, in r²SCAN at the searches' cutoff, in our DFT code, 4 runs (110 atoms): 249 to 809 s each on 4 vCPUs (AMD EPYC 9755).", "single points in r²SCAN, with the search for lower states, in our DFT code, 10 runs (110 to 111 atoms): 135 to 1,607 s each on 8 vCPUs (AMD EPYC 9755).", "bands that could complete a lower chain, in r²SCAN at the searches' cutoff, in our DFT code, 2 runs (111 atoms): 71 to 86 s each on one H100.", "single points in r²SCAN, then r²SCAN+rVV10, then PBEsol, with the search for lower states, in our DFT code, 5 runs (111 atoms): 360 to 674 s each on 8 vCPUs (AMD EPYC 9755).", "single points in HSE06, then DD-PBE0, with the search for lower states, in our DFT code, 5 runs (111 atoms): 37 to 46 s each on one H100."]}